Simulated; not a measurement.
{"formula": "SrAu2Al3", "space_group": "C2/m", "property": "plasma frequency and Fermi velocity", "method": {"name": "r²SCAN", "program": "The DFT code and BoltzTraP2 26.3.1", "known_error": "In our tests on 28 metals, its plasma frequencies missed the measured ones by 13% in the median and were mostly too high, most of all in the magnets Fe and FeSn, at 1.7 and 2.6 times the measured."}, "notes": ["BoltzTraP2 interpolated the bands from 3326 irreducible k-points. The sums over the Fermi surface are at 300 K, without spin–orbit coupling. The plasma frequency is Drude's, unscreened. All electrons are taken to have one mean free path λ, which isn't calculated. Correlations that make electrons heavier are left out."], "values": {"plasma_frequency_eV": 4.36, "rms_fermi_velocity_1e5_m_per_s": 6.27, "resistivity_times_mean_free_path_1e-16_ohm_m2": 17.8, "lowest_plasma_frequency_eV": 3.31, "highest_plasma_frequency_eV": 5.66, "resistivity_times_mean_free_path_along_best_axis_1e-16_ohm_m2": 11.4, "resistivity_times_mean_free_path_along_worst_axis_1e-16_ohm_m2": 28.1}, "structure": {"cell": {"a": 17.054, "b": 4.275, "c": 10.475, "beta": 106.53}, "sites": [["Sr", "2a", 0, 0, 0], ["Sr", "4i", 0.1559, 0, 0.7063], ["Au", "4i", 0.1999, 0, 0.1256], ["Au", "4i", 0.3558, 0, 0.5451], ["Au", "4i", 0.4765, 0, 0.223], ["Al", "2d", 0, 0.5, 0.5], ["Al", "4i", 0.0445, 0, 0.3632], ["Al", "4i", 0.2124, 0, 0.3849], ["Al", "4i", 0.3291, 0, 0.0324], ["Al", "4i", 0.369, 0, 0.797]], "relaxed_in": "r²SCAN", "starting_structure": "a calculated one from the Alexandria database"}, "ground_state": {"method": "r²SCAN", "program": "dft", "energy_above_hull_meV_per_atom": 25, "magnetic_order": "none"}, "notes_on_the_results": {"notes": ["The plasma frequency is 5.66 eV along b, 3.75 at 16° from a and 3.31 at 16° from the normal to the ab plane, with a root mean square of 4.36. On their own k-mesh, these sums have 0.38 states per eV and atom at the Fermi level.", "The resistivity times λ is 11.4 × 10⁻¹⁶ Ω m² along b, 22.0 at 6° from [10−1] and 28.1 at 21° from the normal to the ab plane, with a harmonic mean of 17.8."]}, "run_times": {"this_property": ["r²SCAN single point with band energies, 13 runs (18 atoms, 120 k-points): from 15 s (bands at 69 k-points) to 52 s (bands at 831 k-points) on 16 vCPUs (AMD EPYC), summing to 8.5 min.", "BoltzTraP2, band interpolation and Boltzmann transport, 4 runs (18 atoms, 9 bands): from 3 s (69 irreducible k-points) to 9 s (1,171 irreducible k-points) on 4 vCPUs (Intel Xeon), summing to 21 s.", "BoltzTraP2, band interpolation and Boltzmann transport (18 atoms, 9 bands, 3,326 irreducible k-points): 24 s on 32 vCPUs (AMD EPYC).", "Together these used 2.5 vCPU-hours."]}}